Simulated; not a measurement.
{"formula": "Tb4GaSbS9", "space_group": "Aea2", "property": "relaxed structure and ground state", "method": {"name": "LDA", "program": "our DFT code", "in_general": "The crystal is relaxed with density functional theory in our DFT code, a plane-wave PAW code, using LDA, the local density approximation, with spin. DFT starts from a learned potential's guess (PET-MAD or PET-OMat) where that lies near the starting structure, and from the starting structure too where the guess goes far. A few collinear magnetic orders are tried wherever a moment survives, and the relaxation keeps the starting symmetry unless such an order lowers it. All this is at 0 K, for perfectly ordered crystals, without zero-point energy, spin–orbit coupling, a Hubbard U or long-range dispersion forces.", "caveats": ["Holding 4f in the core can leave false steps in formation energy against La and Lu, which keep it in the valence. We haven't measured them in LDA. A frozen 4f shell overstates the lanthanides' contraction. In our r²SCAN tests against measured cells, insulators' volumes were typically 2% too large with Pr or Nd and 1 to 2% too small with Dy to Tm, against 0.5% too large with Y, La or Lu.", "Its PAW files were made for PBE, and in tests two programs' LDA formation energies typically differed by 0.01 eV per atom, and by 0.02 in oxides.", "Our PAW files hold the 4f electrons of Tb in the core, as those of a trivalent ion, so its 4f moments and levels are left out unless a method treats that shell by name."]}, "notes": ["Tb is calculated as trivalent, with its 4f electrons held in the core, so their moment and levels are left out. Its PAW file is pslibrary's, regenerated by Quantum ESPRESSO 7.5's atomic code with an added f projector that was set by agreement with VASP.", "Holding 4f in the core can leave false steps in formation energy against La and Lu, which keep it in the valence. We haven't measured them in LDA. A frozen 4f shell overstates the lanthanides' contraction. In our r²SCAN tests against measured cells, insulators' volumes were typically 2% too large with Pr or Nd and 1 to 2% too small with Dy to Tm, against 0.5% too large with Y, La or Lu."], "structure": {"cell": {"a": 13.272, "b": 13.518, "c": 13.801}, "sites": [["Tb", "8b", 0.1018, 0.1741, 0], ["Tb", "8b", 0.1027, 0.1085, 0.4516], ["Tb", "8b", 0.1833, 0.167, 0.7191], ["Tb", "8b", 0.1838, 0.3914, 0.4918], ["Ga", "8b", 0.0915, 0.3954, 0.2278], ["Sb", "8b", 0.1133, 0.416, 0.7599], ["S", "4a", 0, 0, 0.0084], ["S", "4a", 0, 0, 0.6316], ["S", "8b", 0.0094, 0.198, 0.8223], ["S", "8b", 0.0665, 0.2528, 0.578], ["S", "8b", 0.0821, 0.0955, 0.2529], ["S", "8b", 0.1011, 0.4061, 0.9378], ["S", "8b", 0.1917, 0.3018, 0.1318], ["S", "8b", 0.1977, 0.4899, 0.3175], ["S", "8b", 0.2426, 0.2345, 0.3855], ["S", "8b", 0.2475, 0.0574, 0.0725]], "relaxed_in": "LDA", "starting_structure": "a measured one from the Crystallography Open Database", "before_relaxation": {"space_group": "Aea2", "cell": {"a": 13.53, "b": 13.85, "c": 14.05}, "sites": [["Tb", "8b", 0.1008, 0.1716, 0], ["Tb", "8b", 0.1036, 0.1113, 0.4472], ["Tb", "8b", 0.1824, 0.1658, 0.7167], ["Tb", "8b", 0.1864, 0.3908, 0.4897], ["Ga", "8b", 0.0919, 0.3949, 0.2266], ["Sb", "8b", 0.1129, 0.4203, 0.7594], ["S", "4a", 0, 0, 0.0079], ["S", "4a", 0, 0, 0.6345], ["S", "8b", 0.0088, 0.1957, 0.8211], ["S", "8b", 0.0681, 0.2531, 0.5738], ["S", "8b", 0.0814, 0.0941, 0.2491], ["S", "8b", 0.0994, 0.4105, 0.9327], ["S", "8b", 0.1901, 0.3014, 0.1312], ["S", "8b", 0.1971, 0.4887, 0.3149], ["S", "8b", 0.2458, 0.2342, 0.3837], ["S", "8b", 0.2489, 0.0573, 0.0688]]}}, "values": {"volume_Å3_per_atom": 20.63, "density_g_per_cm3": 5.99, "formation_energy_eV_per_atom": -1.65, "band_gap_eV": 2.0, "least_direct_gap_eV": 2.08, "magnetic_order_without_4f_moments": "none"}, "measured": ["Measured at an unlisted temperature: a = 13.530 Å, b = 13.850 Å and c = 14.050 Å (Chen et al., Journal of the American Chemical Society, 2011; COD 4105842). The relaxed volume is 6.0% smaller. In the measured cell, the relaxed fractional coordinates put every atom within 0.08 Å of its measured place."], "notes_on_the_results": {"notes": ["Relaxed Tb₄GaSbS₉: space group Aea2, 60 atoms in the primitive cell, 20.63 Å³ per atom, 5.99 g/cm³", "Neighbours: Tb1 has 7 S (6 at 2.67 to 2.78 and 1 at 3.25 Å) [2 more S at 3.66 to 3.76 Å]. Tb2 has 8 S (6 at 2.66 to 2.76 and 2 at 3.19 to 3.50 Å) [1 more S at 3.61 Å]. Tb3 has 8 S (6 at 2.66 to 2.76 and 2 at 3.29 to 3.53 Å) and 1 Sb at 3.54 Å. Tb4 has 7 S at 2.64 to 2.96 Å [1 more S at 3.67 Å]. Ga has 4 S (2 at 2.26, 1 at 2.27 and 1 at 2.29 Å) [GaS₄ tetrahedron, angles 106 to 112°]. Sb has 4 S (2 at 2.46, 1 at 2.60 and 1 at 2.81 Å) [SbS₄, all to one side, with angles of 78 to 157°; 2 more S at 3.37 to 3.40 Å]. S1 has 4 Tb (2 at 2.72 and 2 at 2.86 Å). S2 has 2 Ga at 2.29 Å (109° apart) and 4 Tb (2 at 3.19 and 2 at 3.53 Å). S3 has 1 Ga at 2.26 Å and 3 Tb (1 at 2.75, 1 at 2.76 and 1 at 3.50 Å). S4, S9 and S10 have 4 Tb at 2.64 to 2.75 Å. S5 has 2 Sb at 2.46 and 2.60 Å and 2 Tb at 2.76 and 3.29 Å. S6 has 1 Sb at 2.46 Å and 4 Tb at 2.72 to 3.25 Å. S7 has 1 Ga at 2.26 Å and 3 Tb (1 at 2.74, 1 at 2.78 and 1 at 2.82 Å). S8 has 1 Ga at 2.27 Å, 2 Tb at 2.76 Å and 1 Sb at 2.81 Å. The shortest Ga–Ga distance is 3.73 Å, Tb–Ga 3.75 Å, Sb–Sb 3.77 Å, Tb–Tb 3.89 Å and Ga–Sb 3.95 Å.", "Formation energy: −1.650 eV per atom, from hcp Tb (space group P6_3/mmc), α-Ga (space group Cmce), rhombohedral Sb (space group R-3m) and orthorhombic S₈ (space group Fddd).", "Magnetism: no moments survive from a start with parallel spins. Tb's 4f moment is left out, since its 4f electrons are held in the core.", "Band gap (LDA): 2.00 eV, indirect, from a point near k = (0.29, 0, 0) to the zone-boundary point k = (0, 0, 1). The least direct gap is 2.08 eV, at a point near k = (0.29, 0, 0). Here k is in the reciprocal axes of the conventional cell."]}, "run_times": {"this_calculation": ["The learned potential PET-OMat, first guess at the structure, which DFT may not use (60 atoms): 9 s on 4 vCPUs (AMD EPYC).", "Our DFT code, LDA single point, 2 runs (60 atoms): 35 s (32 k-points) and 1.9 min (8 k-points, spin-polarised) on 16 vCPUs.", "Our DFT code, LDA relaxation (60 atoms, 8 k-points, 8 steps): 2.6 min on 16 vCPUs (AMD EPYC).", "Our DFT code, LDA single point with band energies, 2 runs (60 atoms, 8 k-points): 3.8 min (bands at 39 k-points) and 5.0 min (bands at 31 k-points) on 16 vCPUs.", "Together these used 3.7 vCPU-hours."]}}